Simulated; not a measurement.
{"formula": "Ca2NiC4", "space_group": "Ibam", "property": "spin–orbit splittings at the band edges", "method": {"name": "r²SCAN with spin–orbit coupling", "program": "dft", "known_error": "In our tests on 11 semiconductors with no atom heavier than tellurium, r²SCAN's split-off energies were typically 5% under the measured ones (in Carrier and Wei, arXiv:cond-mat/0403409), while its gaps are usually too narrow, and its spin splittings have had only one test against measurement (Sakano et al., arXiv:1205.3005)."}, "notes": ["The bands, and so the gap, were made self-consistent with spin–orbit coupling, with no atom moved.", "The crystal has an inversion, which with time reversal keeps every level twofold, so no band's spins are split.", "Coordinates of k are in the reciprocal axes of the conventional cell.", "The remaining notes are on the crystal's structure and ground state.", "In an intermetallic compound, boride, carbide or silicide of a transition metal, the gap in r²SCAN can be too wide as well as too narrow."], "values": {"r²SCAN_gap_without_the_coupling_eV": 0.1, "r²SCAN_gap_with_the_coupling_eV": 0.1, "valence_top_at": "near k = (0, 0, 0.54)", "conduction_bottom_at": "near k = (0.37, 0, 0.54)", "valence_spin_splitting_meV": 0, "valence_spin_splitting_coefficient_α_eV_Å": 0, "conduction_spin_splitting_meV": 0, "conduction_spin_splitting_coefficient_α_eV_Å": 0}, "structure": {"cell": {"a": 7.422, "b": 10.429, "c": 5.068}, "sites": [["Ca", "8j", 0.1736, 0.3575, 0], ["Ni", "4a", 0, 0, 0.25], ["C", "8j", 0.1684, 0.6293, 0], ["C", "8j", 0.17, 0.0859, 0]], "relaxed_in": "r²SCAN", "starting_structure": "a calculated one from the Alexandria database"}, "ground_state": {"method": "r²SCAN", "program": "dft", "energy_above_hull_meV_per_atom": 111, "magnetic_order": "none"}, "notes_on_the_results": {"notes": ["Without the coupling, neither edge is a threefold level that lies clear of the other bands, so no split-off energy is given."]}, "run_times": {"this_property": ["r²SCAN+SOC single point with band energies (14 atoms, 96 k-points, with a search for the band edges over many further k-points): 10 s on 16 vCPUs (AMD EPYC)."]}}